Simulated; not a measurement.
{"formula": "HfPt", "space_group": "Cmcm", "property": "phonon-limited electrical resistivity", "method": {"name": "Harmonic phonons and their coupling to the electrons by linear response in r²SCAN, without spin–orbit coupling, and then the Boltzmann equation, whose result our own script scales to the converged plasma energy", "program": "dft", "known_error": "In our tests it gave 0.35 to 1.6 times the measured resistivities of 37 compounds, and typically 0.85 times."}, "notes": ["The mesh of phonons stands for a supercell 14 Å wide. The electrons' smearing of 0.4 eV, with which the phonons were calculated, can hide a weak charge-density wave. For the sums over the Fermi surface, the phonons and their coupling were interpolated onto a much denser mesh.", "The resistivity that is given without an axis is the inverse of the conductivity's mean over directions, the mean free path is a mean too, and the plasma energy a root mean square.", "Spin–orbit coupling is left out, which may matter with Pt.", "In our tests on 20 superconductors, λ in r²SCAN was typically 1.5 times the value inferred from experiment."], "caution": "Some of these results are doubtful; see the notes after them.", "structure": {"cell": {"a": 3.381, "b": 10.321, "c": 4.277}, "sites": [["Hf", "4c", 0, 0.1421, 0.25], ["Pt", "4c", 0, 0.4074, 0.25]], "relaxed_in": "r²SCAN", "starting_structure": "a calculated one from the Materials Project"}, "values": {"resistivity_300K_microohm_cm": 19, "resistivity_by_axis_300K_microohm_cm": {"a": 13, "b": 27, "c": 22}, "resistivity_rise_300K_percent_per_K": 0.35, "resistivity_77K_microohm_cm": 3.9, "resistivity_of_8nm_wire_along_best_of_three_axes_300K_microohm_cm": 23, "current_weighted_mean_free_path_300K_nm": 9.8, "drude_lifetime_300K_fs": 15, "electronic_thermal_conductivity_by_wiedemann_franz_300K_W_per_m_K": 38, "plasma_energy_eV": 4.1, "plasma_energy_by_axis_eV": {"a": 4.9, "b": 3.5, "c": 3.7}, "root_mean_square_fermi_speed_1e6_m_per_s": 0.55, "states_of_both_spins_at_fermi_level_per_eV_per_atom": 0.39, "electron_phonon_coupling_lambda": 0.28, "transport_electron_phonon_coupling": 0.28, "phonon_energy_below_which_half_of_the_transport_coupling_lies_meV": 11, "phonon_energy_below_which_half_of_the_resistivity_at_77K_lies_meV": 9.7}, "ground_state": {"method": "r²SCAN", "program": "dft", "energy_above_hull_meV_per_atom": 0, "magnetic_order": "none"}, "notes_on_the_results": {"notes": ["A separate calculation in PBEsol, with spin–orbit coupling, found an imaginary harmonic phonon, of 1.5i meV. That instability is slight enough to be an error of the meshes or the functional, but it makes these values less sure.", "In μΩ cm, the resistivity is 1207 times the transport coupling, λ_tr, over the square of the plasma energy in eV, times 0.98 for how fully 300 K excites the phonons, and times 0.97 for the rest: the current favours the states that scatter least, and the bands change within kT of the Fermi level. The rise with temperature and the value at 77 K are by Ziman's formula, which at 77 K lay 10 to 80% above the full Boltzmann equation in our tests.", "The wire is a square one along a, the best of three directions at right angles, whose walls scatter every electron diffusely. Wires in other directions may differ: in our two tests on cubic metals, they gave up to 7% more in NiAl, and about twice as much in ReO₃.", "The mean free path isn't scaled to the converged plasma energy, and its convergence with the mesh for the Fermi surface wasn't checked. With an eighth of the points on the mesh for the Fermi surface, the resistivity comes out 2% higher, and changes by up to 2% along single directions, and the wire's differs by 1%. The full mesh's density of states is within 3% of the converged one. There were 2 runs, in which the phonons' mesh, the k-points and the Fermi surface's mesh stood for supercells of the following widths. At 13, 38 and 103 Å, the softest phonons depended much on their interpolation, and λ was 0.31. The run at 14, 29 and 116 Å gave this result. At q = (0, 0, 0.5) and q = (0, 1, 0.5) in the reciprocal axes of the cell that is given, where a distortion would double the primitive cell, the phonons are merely interpolated, so an instability there could be missed. Plainly interpolated, some phonons would be imaginary, and only their correction on a finer mesh of k-points makes them real, so λ is rougher than usual."]}, "run_times": {"this_property": ["r²SCAN single point (4 atoms, 144 k-points): 6 s on 4 vCPUs (AMD EPYC).", "r²SCAN relaxation (4 atoms, 540 k-points, 5 steps): 16 s on 4 vCPUs (AMD EPYC).", "r²SCAN relaxation (4 atoms, 3,000 k-points, 5 steps): 20 s on 16 vCPUs (AMD EPYC).", "r²SCAN DFPT electron–phonon coupling with its ground state, Boltzmann resistivity and Eliashberg equations, 2 runs (4 atoms, 36-point q-mesh, 18,432-point fine k- and q-mesh): 7.4 min (288 k-points) and 10 min (972 k-points) on 60 vCPUs (Intel Xeon).", "Together these used 18 vCPU-hours."]}}